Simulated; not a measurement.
{"step": "Si–Si + H₂O → Si–OH + H–Si", "site": "a vacancy of O", "place": "0.1 Å into the Si₀.₂₅Ge₀.₇₅ from interface 1, relaxed Si₀.₂₅Ge₀.₇₅(001) under SiO₂", "stack": "SiO₂ on relaxed Si₀.₂₅Ge₀.₇₅(001)", "series": ["the reactions of one O vacancy (at O143, a vacancy of O) in a stack of SiO₂ on relaxed Si₀.₂₅Ge₀.₇₅(001), by the reagent"], "model": "The clean cell has 212 atoms and is 11.2 × 11.2 Å in the plane. It repeats 18 Å of Si₀.₂₅Ge₀.₇₅ and 12 Å of amorphous SiO₂, with no vacuum. In the plane the Si₀.₂₅Ge₀.₇₅ has r²SCAN's lattice constant (a = 5.611 Å). The alloy is ordered, but its atoms that bond to the film's anions are all Si, and those that bear H are Ge. Its band edges are those of a 16-atom cell of another order, which in r²SCAN lay within 0.06 eV (about 10% of the gap) of the mean of six random 64-atom ones. The film is one small, fully bonded network of about 2.2 g/cm³, which stands in for the glass. The channel's atoms with one, two and three bonds to O number 5, 2 and 1 at interface 1, and 4, 3 and 2 at interface 2. The cell has the bonds of a model of SiO₂ on relaxed Si₀.₅Ge₀.₅(001). That is one of 48 networks that were annealed by switching bonds under a model of springs, with four H atoms on chosen sorts of site. The learned potential PET-MAD relaxed the lowest, and r²SCAN chose among eight for a low energy, a clean gap, a small field in the channel and a usual density. The cell was aged until 47 anneals and pushes with PET-MAD proposed nothing that r²SCAN put 0.01 eV lower. r²SCAN then relaxed its atoms and its period. A real interface has many local structures, and this is only one. The alloy's order has two planes of pure Ge and two of half Ge in turn, which a trend with depth will follow.", "method": "Plane-wave PAW DFT in our DFT code, with waves that fade out about a cutoff of 510 eV and end at 561, the one k-point (¼, ¼, ¼) and 0.01 eV of Gaussian smearing. A model of springs sketched routes for this step, with its possible partners and the sides from which they meet. PET-MAD and another learned potential followed those, and proposed 8 routes. The meta-GGA r²SCAN took a single point at each one's top, and relaxed the ends of the lowest 5, with all atoms free in a fixed lattice. It ran a climbing-image nudged elastic band of five inner images on 3 of them, and the one with about the lowest top is given, with a preference for the named bonds and for low ends. The screened hybrid HSE06 then relaxed that route's ends and band again. The values in the double range-separated hybrid HISS are single points on HSE06's structures. The values in r²SCAN+rVV10 and the GGA RPBE are single points on r²SCAN's structures. The periodic images of each stage's fitted dipole are removed by this study's own model of layered dielectrics. Every functional's start, top and end were solved with a search for lower electronic states. This is one step at one site of one model, and another mechanism can be lower. The energies have no vibrations, tunnelling or temperature.", "known_errors": "Against 10 measured activation energies of H₂'s reaction with dangling bonds and of the H's loss, with zero-point terms, HSE06 was 0.35 eV off on average (16% of their size). That missed our marks, but beat predicting no change between like cases. The others' mean misses were: HISS 0.36 eV (17%), r²SCAN 0.39 eV (18%). At the Si and Ge of a channel, its barriers counted from H₂ in the gas were on average 0.33 eV too low (21%), and its energies to free an H atom 0.48 eV too high (18%). Some of the measured barriers count from H₂ dissolved in the oxide, which could move that first error by 0.1 eV (6%) either way. Those are all in Si, SiGe, SiC or SiO₂, and no other material's, passivant's or step's energy was checked. In 162 cases drawn at random, a wider search from another seed found a top over 0.1 eV lower in r²SCAN for 11, by up to 1.05 eV (65% of its barrier). In 124 cases, VASP's r²SCAN barrier on the same structures differed by 0.01 eV on average (0.9%). A site alone was relaxed once from the clean stack's structure, with no search for lower forms. ", "conventions": "The reaction energy is the end's less the start's. Each is this route's own local minimum, with the reactants or the products side by side, and their lowest form can lie well under it. Atoms keep their numbers in the clean stack, but for added ones and the site's own H, which follow those, and z runs across the layers. Each near atom is given in one periodic image, so a bond may cross the cell's edge. An IAO charge is an atom's charge in our DFT code's intrinsic atomic orbitals.", "bonds_in_HSE06": {"broken": ["Si103–Si105", "O213–H215"], "formed": ["Si103–O213", "Si105–H215"]}, "barrier_eV": {"HSE06": 2.2, "HISS": 2.42, "r²SCAN": 2.07, "r²SCAN+rVV10": 2.07, "RPBE": 1.96}, "reverse_barrier_eV": {"HSE06": 1.9, "HISS": 2.21, "r²SCAN": 1.81, "r²SCAN+rVV10": 1.78, "RPBE": 1.52}, "reaction_energy_eV": {"HSE06": 0.3, "HISS": 0.2, "r²SCAN": 0.26, "r²SCAN+rVV10": 0.29, "RPBE": 0.44}, "eV over the neutral site alone and H₂O in the gas": {"start": {"HSE06": 0.13, "HISS": 0.06, "r²SCAN": -0.1, "r²SCAN+rVV10": -0.32, "RPBE": 0.57}, "top": {"HSE06": 2.33, "HISS": 2.48, "r²SCAN": 1.97, "r²SCAN+rVV10": 1.75, "RPBE": 2.53}, "end": {"HSE06": 0.43, "HISS": 0.27, "r²SCAN": 0.16, "r²SCAN+rVV10": -0.03, "RPBE": 1.01}}, "agreement_of_the_functionals": {"spread_of_the_barrier": "0.46 eV, or 21% of HSE06's barrier", "all_give_the_reaction_energy_one_sign": true}, "paths": {"HSE06": {"distance_along_it_angstrom": [0.0, 1.12, 2.84, 4.54, 6.05, 7.97, 10.53], "uncorrected_energy_eV": [0.0, 0.04, 0.36, 0.6, 2.2, 0.52, 0.3], "lengths_angstrom": {"Si103–Si105": [2.43, 2.43, 2.43, 2.44, 2.8, 3.32, 3.65], "Si103–O213": [3.32, 3.18, 2.72, 2.21, 1.87, 1.66, 1.65], "Si105–H215": [5.69, 4.84, 3.67, 2.84, 1.8, 1.57, 1.49], "O213–H215": [0.96, 0.96, 0.96, 0.97, 1.3, 2.71, 3.61]}}, "r²SCAN": {"distance_along_it_angstrom": [0.0, 1.2, 2.74, 5.36, 6.81, 7.19, 9.88], "uncorrected_energy_eV": [0.0, 0.12, 0.37, 2.07, 0.45, 0.43, 0.27], "lengths_angstrom": {"Si103–Si105": [2.43, 2.43, 2.43, 2.78, 3.29, 3.3, 3.59], "Si103–O213": [3.26, 3.2, 2.69, 1.89, 1.67, 1.67, 1.65], "Si105–H215": [5.63, 4.56, 3.6, 1.8, 1.57, 1.57, 1.5], "O213–H215": [0.96, 0.96, 0.97, 1.3, 2.51, 2.59, 3.48]}}}, "hydrogen's_vibrations_in_r²SCAN": {"moving_atoms_with_all_others_held": ["H215"], "harmonic_modes_per_cm": {"start": [471, 1114, 3667], "top": ["1255i", 927, 1697], "end": [773, 854, 1999]}, "zero_point_energy_to_add_eV": {"barrier": {"H": -0.163, "D": -0.115}, "reverse_barrier": {"H": -0.062, "D": -0.044}, "reaction_energy": {"H": -0.101, "D": -0.071}}}, "rates": {"about": "Estimates as (kT/h) exp(−barrier/kT), with any zero-point term above, and with no entropy or tunnelling. They are for atoms that already lie as at that end, so the supply of a reactant isn't in them. A barrier under 0.15 eV has none, nor has a path with no top between its ends, or an end that is held or that lies over a dip. The isotope ratio is from the harmonic partition functions of the modes above. An error of 0.1 eV is a factor of 18 at 125 °C, and of 6 at 400 °C.", "forward at 125 °C": {"log10_per_second": {"HSE06": -12.9, "HISS": -15.7, "r²SCAN": -11.2, "r²SCAN+rVV10": -11.2, "RPBE": -9.8}, "spread_in_decades": 5.9, "rate_over_that_with_D_for_every_moving_H": 4.5}, "forward at 400 °C": {"log10_per_second": {"HSE06": -2.1, "HISS": -3.8, "r²SCAN": -1.1, "r²SCAN+rVV10": -1.1, "RPBE": -0.3}, "spread_in_decades": 3.5, "rate_over_that_with_D_for_every_moving_H": 2.6}, "reverse at 125 °C": {"log10_per_second": {"HSE06": -10.3, "HISS": -14.3, "r²SCAN": -9.2, "r²SCAN+rVV10": -8.8, "RPBE": -5.5}, "spread_in_decades": 8.8, "rate_over_that_with_D_for_every_moving_H": 1.9}, "reverse at 400 °C": {"log10_per_second": {"HSE06": -0.6, "HISS": -2.9, "r²SCAN": 0.1, "r²SCAN+rVV10": 0.3, "RPBE": 2.2}, "spread_in_decades": 5.1, "rate_over_that_with_D_for_every_moving_H": 1.6}}, "electrons_in_HSE06": {"gap of Si₀.₂₅Ge₀.₇₅, eV": 0.83, "start": {"iao_charges": {"O213": -0.76, "H214": 0.38, "H215": 0.39, "Si105": 1.05, "Si103": 0.52}}, "top": {"iao_charges": {"O213": -0.77, "H214": 0.38, "H215": 0.17, "Si105": 1.03, "Si103": 0.85}}, "end": {"iao_charges": {"O213": -0.83, "H214": 0.39, "H215": -0.2, "Si105": 1.22, "Si103": 1.05}}}, "ends_in_HSE06": {"start": [{"atom": "O213", "bonds_angstrom": {"H214": 0.959, "H215": 0.962}, "bond_angles_degrees": [104.8]}, {"atom": "H214", "bonds_angstrom": {"O213": 0.959}}, {"atom": "H215", "bonds_angstrom": {"O213": 0.962}}, {"atom": "Si105", "bonds_angstrom": {"O150": 1.643, "O209": 1.647, "Ge102": 2.42, "Si103": 2.43}, "bond_angles_degrees": [104.7, 105.3, 105.9, 107.4, 115.4, 117.3]}, {"atom": "Si103", "bonds_angstrom": {"O201": 1.677, "Si96": 2.394, "Si105": 2.43, "Ge95": 2.507}, "bond_angles_degrees": [101.8, 104.7, 109.6, 110.7, 112.9, 116.7]}], "end": [{"atom": "O213", "bonds_angstrom": {"H214": 0.964, "Si103": 1.648}, "bond_angles_degrees": [115.4]}, {"atom": "H214", "bonds_angstrom": {"O213": 0.964}}, {"atom": "H215", "bonds_angstrom": {"Si105": 1.489}}, {"atom": "Si105", "bonds_angstrom": {"H215": 1.489, "O150": 1.631, "O209": 1.631, "Ge102": 2.393}, "bond_angles_degrees": [97.6, 106.0, 108.4, 109.3, 110.4, 124.1]}, {"atom": "Si103", "bonds_angstrom": {"O213": 1.648, "O201": 1.649, "Si96": 2.381, "Ge95": 2.48}, "bond_angles_degrees": [85.1, 97.2, 100.8, 108.6, 120.9, 144.1]}]}, "near_atoms_in_HSE06_angstrom": {"start": {"H215": [-3.78, 1.08, -0.16], "O213": [-2.93, 1.1, -0.61], "Si103": [0.3, 0.94, -1.36], "Si105": [1.69, -0.51, 0.02], "H214": [-2.52, 1.92, -0.34], "O150": [0.97, -1.25, 1.3], "O201": [-0.33, 2.18, -0.42], "O186": [0.24, 1.71, 2.1], "O193": [-1.52, -0.91, 2.05], "Si119": [-0.32, -1.98, 1.96], "O209": [2.89, 0.42, 0.66], "Ge95": [-1.34, -0.41, -2.69], "Si123": [-0.24, 2.85, 1.05], "Ge102": [2.79, -1.98, -1.55], "Si98": [-2.76, -2.03, -1.56], "O185": [-3.02, 1.24, 2.39], "Si96": [1.56, 2.16, -2.99], "O189": [-3.87, -1.43, -0.48], "O156": [-1.72, 3.33, 1.54], "Si113": [4.47, 0.38, 0.97], "Si124": [-2.52, 2.7, 2.82], "O188": [-4.12, -1.07, 2.16], "H106": [3.7, -2.98, -0.82], "H107": [-3.0, 3.84, -0.46], "Si133": [-4.74, -1.74, 0.84], "O158": [4.98, -1.14, 0.72], "Ge84": [-2.77, 0.89, -4.23], "O182": [5.31, 1.31, -0.07], "Ge100": [-3.22, 4.13, -1.95], "Si99": [5.08, 1.52, -1.72], "Ge87": [0.13, 3.58, -4.34], "Si92": [-4.29, 2.3, -3.01], "Ge93": [-1.21, 5.06, -2.97]}, "top, those over 0.1 Å from the start": {"H215": [0.0, 0.0, 0.0], "O213": [-1.25, 0.28, -0.17], "Si103": [-0.03, 1.08, -1.33], "Si105": [1.7, -0.58, 0.12], "H214": [-1.61, 0.77, 0.58], "O150": [1.05, -1.35, 1.43], "O201": [-0.19, 2.53, -0.5], "O186": [0.21, 1.81, 2.03], "O193": [-1.48, -1.02, 2.22], "Si119": [-0.28, -2.07, 2.02], "Ge95": [-1.35, -0.44, -2.87], "Si123": [-0.21, 3.05, 1.04], "O185": [-2.83, 1.24, 2.23], "O189": [-3.79, -1.24, -0.52], "O156": [-1.7, 3.48, 1.52], "H107": [-3.04, 3.71, -0.45], "Si133": [-4.67, -1.62, 0.79], "O182": [5.25, 1.4, -0.06]}, "end, those over 0.1 Å from the start": {"H215": [0.81, -0.3, -0.59], "O213": [-1.74, 2.04, -1.6], "Si103": [-0.22, 1.38, -1.65], "Si105": [1.9, -0.92, 0.22], "H214": [-1.94, 2.56, -0.82], "O150": [1.17, -1.61, 1.5], "O201": [0.28, 1.92, -0.18], "O186": [0.5, 1.72, 2.34], "O193": [-1.31, -0.84, 2.14], "Si119": [-0.28, -2.09, 2.05], "O209": [2.92, 0.24, 0.77], "Ge95": [-1.31, -0.51, -2.84], "Si123": [0.04, 2.74, 1.17], "Ge102": [2.96, -2.14, -1.54], "Si96": [1.46, 2.3, -3.07], "O189": [-3.65, -1.14, -0.51], "O156": [-1.52, 3.15, 1.44], "Si124": [-2.4, 2.68, 2.73], "O188": [-3.92, -1.16, 2.15], "H106": [4.02, -3.17, -1.11], "H107": [-3.16, 3.88, -0.52], "Si133": [-4.56, -1.6, 0.75], "O158": [5.17, -1.02, 0.67], "O182": [5.17, 1.46, -0.06], "Ge100": [-3.33, 4.19, -2.02], "Ge87": [0.06, 3.69, -4.43]}}, "other_routes_in_r²SCAN": ["Its top lies 0.00 eV over the given one's, and in it Si103–O213 also forms.", "Its top lies 0.04 eV over the given one's."], "run_times": ["r²SCAN relaxation in our DFT code (212 atoms): 55 s on 16 vCPUs (AMD EPYC).", "r²SCAN single point with a search for lower states in our DFT code, 5 runs (211 to 214 atoms): 140 to 554 s each on 16 vCPUs (AMD EPYC, Intel Xeon, Intel Xeon 6975P-C).", "sketches of the reaction's routes from a model of springs: 5 s on 2 vCPUs (AMD EPYC).", "searches for saddles and their ends with a learned potential, and not DFT (214 atoms): 82 s on one shared H100.", "r²SCAN single point in our DFT code, 8 runs (214 atoms): 67 to 140 s each on 16 vCPUs (AMD EPYC, AMD EPYC 9755, Intel Xeon, Intel Xeon 6975P-C).", "r²SCAN relaxation of a reaction's end in our DFT code, 13 runs (211 to 214 atoms): 93 to 595 s each on 16 vCPUs (AMD EPYC, AMD EPYC 9R45, Intel Xeon).", "search of the reaction's routes with the learned potential PET-MAD (214 atoms): 1,013 s on 16 vCPUs (Intel Xeon).", "r²SCAN elastic band in our DFT code, 3 runs (214 atoms): 1,633 to 2,437 s each on 16 vCPUs (AMD EPYC, Intel Xeon).", "HSE06 relaxation in our DFT code (212 atoms): 328 s on 16 vCPUs (AMD EPYC).", "HSE06 single point with a search for lower states in our DFT code (212 atoms): 38 s on one H200.", "HSE06 relaxation of a reaction's end in our DFT code, 2 runs (214 atoms): 382 to 582 s each on 16 vCPUs (AMD EPYC, Intel Xeon).", "HSE06 elastic band in our DFT code (214 atoms): 138 s on one H100.", "HSE06 single point with a search for lower states in our DFT code, 3 runs (214 atoms): 591 to 741 s each on 32 vCPUs (AMD EPYC).", "HSE06 relaxation of a reaction's end in our DFT code (211 atoms): 15 s on one H100.", "HSE06 single point with a search for lower states in our DFT code (211 atoms): 37 s on one H100.", "HISS single point with a search for lower states in our DFT code, 3 runs (214 atoms): 754 to 1,343 s each on 32 vCPUs (AMD EPYC, Intel Xeon).", "HISS single point with a search for lower states in our DFT code, 2 runs (211 to 212 atoms): 52 to 64 s each on one H100.", "RPBE single point with a search for lower states in our DFT code, 5 runs (211 to 214 atoms): 75 to 206 s each on 16 vCPUs (AMD EPYC).", "r²SCAN+rVV10 single point with a search for lower states in our DFT code, 5 runs (211 to 214 atoms): 110 to 238 s each on 16 vCPUs (AMD EPYC, Intel Xeon).", "r²SCAN displacements of hydrogen in our DFT code, 3 runs (214 atoms): 206 to 283 s each on 16 vCPUs (AMD EPYC, Intel Xeon)."]}